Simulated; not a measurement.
{"formula": "Li3CuO3", "space_group": "P4_2/mnm", "property": "lattice thermal conductivity", "of": {"temperature_K": 600}, "method": {"name": "the phonons' Boltzmann equation with three-phonon, four-phonon and isotope scattering, and wave-like tunnelling between branches, on forces from r²SCAN", "program": "The DFT code, phono3py 4.13 and FourPhonon 1.3, with our own scripts for the force constants", "known_error": "In our tests near 300 K, some in PBEsol, crystals that were too anharmonic for this method or had imaginary modes came out at 0.3 to 4 times the measured value."}, "notes": ["The crystal is taken as perfectly ordered, and any mixing of its elements on one kind of site, as in a solid solution, would usually lower the conductivity, and greatly if their masses differ widely.", "An element's sites are numbered in the order in which the structure lists them.", "Wavevectors q are in the reciprocal axes of the conventional cell.", "The remaining notes are on the crystal's structure and ground state.", "In our tests on oxides and fluorides of Cu or Ag that is beyond divalent, the gap in r²SCAN was typically 45 to 65% narrower than HSE06's, which may itself be too wide."], "caution": "Some of these results are doubtful; see the notes after them.", "structure": {"cell": {"a": 8.658, "c": 3.563}, "sites": [["Li", "4f", 0.167, 0.167, 0], ["Li", "8i", 0.1404, 0.603, 0], ["Cu", "4f", 0.3867, 0.3867, 0], ["O", "4g", 0.3985, 0.6015, 0], ["O", "8i", 0.1776, 0.3877, 0]], "relaxed_in": "r²SCAN", "starting_structure": "a calculated one from the Materials Project"}, "values": {"conductivity_W_per_m_K": null}, "ground_state": {"method": "r²SCAN", "program": "dft", "energy_above_hull_meV_per_atom": 0, "magnetic_order": "none"}, "notes_on_the_results": {"notes": ["The conductivity isn't settled, since at 600 K the calculated widths of its phonons are on average 11.6% of their frequencies, and we trust this perturbation theory only up to 8%. Without four-phonon scattering, whose calculated rates are unsure once they are so high, the mean width would be 6.3%. The fitted force constants give no imaginary phonon.", "The solution itself came to 3.14 W/(m K), as a mean over directions. That and the figures below may be far off, and count as no values. In our tests, crystals that were too anharmonic mostly came out at 0.4 to 0.9 times their measured conductivities, but CuI at 4 times. The force constants were fitted to the forces in 50 randomly displaced supercells, with Born charges found by perturbation theory with r²SCAN.", "By direction, the solution came to 3.39 W/(m K) in the plane of a and b, and 2.63 along c.", "The heat capacity is 3.96 MJ/(m³ K). In displacements as large as classical thermal motion's, the cubic forces are 28% of the harmonic ones. The strongest bonds set that figure, which says little of a loosely held atom. Over all the modes, most of which carry little heat, the phonons' widths are on average 11.6% of their frequencies, and would be 6.3% without four-phonon scattering. Four-phonon collisions make 22% of the scattering of those that carry the heat.", "Half of the heat is carried by phonons below 71 cm⁻¹, and nine tenths below 329, in a spectrum that reaches 699. Half is carried by free paths of over 17 nm, in modes that hold 0.36% of the heat capacity. Half is carried by phonons that are faster than 3.3 km/s, and half by those that live longer than 4.8 ps. These medians follow whichever modes still carry the heat, so more scattering can raise them.", "By frequency, in steps of 50 cm⁻¹ from zero, the shares of the heat are 34, 36, 7, 4, 3, 4, 4, 3 and 2%, with 4% above 450. By branch, counted from the lowest at each wavevector, the first 6 carry 23, 22, 25, 1, 1 and 1%, and the other 78 together 28%.", "These are the 8 modes with the largest shares of the heat on this mesh of 225 wavevectors, each with its number of equivalent wavevectors, its frequency, speed and lifetime, and their joint share: branch 1 at q = (1/5, 0, 0), ×4, 25 cm⁻¹, 3.2 km/s, 43 ps, 9.2%; branch 3 at q = (1/5, 0, 1/9), ×8, 78 cm⁻¹, 5.4 km/s, 5.3 ps, 7.0%; branch 3 at q = (1/5, 0, 0), ×4, 47 cm⁻¹, 5.9 km/s, 8.1 ps, 5.7%; branch 2 at q = (1/5, 1/5, 0), ×4, 35 cm⁻¹, 3.3 km/s, 23 ps, 4.5%; branch 2 at q = (1/5, 0, 0), ×4, 35 cm⁻¹, 4.5 km/s, 11 ps, 4.4%; branch 2 at q = (1/5, 0, 1/9), ×8, 48 cm⁻¹, 3.9 km/s, 5.2 ps, 3.5%; branch 3 at q = (0, 0, 1/9), ×2, 62 cm⁻¹, 5.4 km/s, 7.8 ps, 3.4%; branch 1 at q = (2/5, 1/5, 0), ×8, 56 cm⁻¹, 3.5 km/s, 8.5 ps, 3.1%. The modes nearest Γ also stand for the longer waves that the mesh misses, so their shares, and those of the lowest frequencies, depend on the mesh. The four-phonon rates are sampled at random, so the lifetime and share of a mode that is scattered mostly that way can be far off.", "It would be 23% higher without four-phonon scattering, the same with one isotope of each element, and the same by relaxation times, which treat every collision as resisting the flow. Tunnelling between modes gives 31% of it, or 0.99 W/(m K), which is left out of the shares of the heat above. Our own correction for the longest sound waves, which phono3py's mesh samples poorly, gives 12% of the conductivity. In grains of 100 nm, whose walls scatter every phonon, it is 2.67 W/(m K), or 85% as much. That includes 0.99 W/(m K) of tunnelling, which was calculated again with the walls' scattering added to the modes' widths. Of the heat in those grains, tunnelling aside, half is carried below 78 cm⁻¹ and nine tenths below 363, and the lowest three branches carry 61%. With tunnelling, the conductivity within such a grain is 2.83 W/(m K) along a, 2.83 along b and 2.34 along c. Tunnelling isn't calculated again for the mean values without four-phonon scattering and with one isotope of each element, but is held at 0.99 W/(m K).", "By the fitted force constants, the lowest optical mode at Γ is 124 cm⁻¹, moving the atoms mostly along c, with 44% of its kinetic energy on O (31% on O2 and 13% on O1), 40% on Cu and 16% on Li (10% on Li2); and the lowest mode of the waves that double the cell, at X, is 64 cm⁻¹, moving the atoms mostly along c, with 44% of its kinetic energy on Cu, 40% on O (26% on O2 and 14% on O1) and 16% on Li (11% on Li2). A mode can be low because its atoms are heavy, so these shares needn't show which atom is held most loosely.", "At 600 K its phonons are strongly damped. Heat then also shifts their frequencies, which is left out, and can change the value by a third or more.", "A separate calculation of its harmonic spectrum, by frozen waves, found no imaginary mode at its own wavevectors."]}, "run_times": {"this_property": ["Drawing of randomly displaced supercells: 4 s on 4 vCPUs (AMD EPYC).", "r²SCAN single point, 54 runs: from 11 s (84 atoms, 2×2×2 k-mesh) to 66 s (140 atoms, 18 k-points) on 16 vCPUs, summing to 22 min.", "r²SCAN DFPT permittivity and Born charges with their ground state (28 atoms, 72 k-points, further k-points of its own for the field's response): 19 s on 16 vCPUs (AMD EPYC).", "phono3py and FourPhonon, phonon Boltzmann transport with three-phonon scattering and randomly sampled four-phonon processes, after a fit of force constants to given forces (28 atoms, 225 three-phonon q-points): 5.5 min on 16 vCPUs (AMD EPYC).", "Together these used 7.3 vCPU-hours."]}}